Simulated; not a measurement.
{"material": "Ruddlesden–Popper Ca₅Sn₄O₁₃, stress-free", "wanted": "its permittivity, soft modes and gap, as a capacitor's dielectric", "series": ["Ruddlesden–Popper A₅Sn₄O₁₃, stress-free: A changes", "Ruddlesden–Popper Ca₅M₄O₁₃, stress-free: M changes", "Ruddlesden–Popper Caₙ₊₁SnₙO₃ₙ₊₁, stress-free: n changes"], "method": "Plane-wave PAW DFT in VASP 6.6.1 (a patched build, r10), at 0 K and without spin, in a neutral periodic cell, Ca₁₀Sn₈O₂₆. It has a cutoff of 600 eV, mostly the GW potentials, a correction for Pulay stress, and 16 k-points, moved a quarter of a step off Γ. The learned potential PET-MAD searched for distortions from 34 shaken starts, and PBEsol relaxed its lowest minimum. Each functional relaxed the atoms and the lattice itself, and went on downhill wherever a vibration at Γ was unstable, alone or with a strain, whose stiffness was taken from the learned potential. So only distortions with this cell's period were tried. Force constants are by central differences: along all 129 directions in PBEsol, and along the soft and polar ones (18 in r²SCAN+rVV10 and 18 in the LDA) in the others, with PBEsol's between the rest. Optical permittivities and Born charges are by perturbation theory, which VASP doesn't have for meta-GGAs. So each permittivity that is labelled r²SCAN+rVV10 has that functional's structure and forces, but PBEsol's optical part and Born charges on that structure. For fields of 1 MV/cm, the atoms are relaxed at fixed strain under the field's forces on their zero-field Born charges, with the symmetry that the field leaves. Gaps are on a finer mesh through Γ. A hybrid's is for the r²SCAN+rVV10 structure, as PBEsol's gap there plus the hybrid's change from it on a coarse mesh. The dielectric-dependent hybrid is PBE0 with its share of exact exchange set to 1 over PBEsol's mean optical permittivity there.", "definitions": "Permittivities are relative and at fixed strain, for one domain with classical ions at 0 K, and have no part from moving walls, hopping defects or carriers. a, b and c are the conventional axes of the ideal Ruddlesden–Popper structure, as this cell deforms them. Where it shears them, values along a, b and c are along the three perpendicular directions that lie nearest to them. A mean is a third of the trace. A numerical range is for every force constant being 0.1 eV/Å² stiffer or softer, and a permittivity is given as over a value where a direction that carries a dipole is too flat to resolve. The permittivity between two fields is the change in electric displacement over the change in field, each applied to the relaxed cell. An axis's soft mode is the lowest transverse vibration that gives at least a tenth of the ions' permittivity along it, or else the one that gives most. Where several give about a tenth, a slight change in the forces can change which that is. A negative frequency is an imaginary one. A polar distortion is one that allows a polarisation which the ions on their ideal sites wouldn't, and may be only a dopant's off-centring. Shifts are from the nearest ideal sites, less the anions' mean shift. Their polarisation has no part from the electrons, and includes that of the atoms that move around a dopant or vacancy, which isn't ferroelectricity. Space groups hold within 0.012 Å, and coordinations are Hoppe's effective ones. A cell's framework is the bonds of the cations on Sn's sites, up to 1.3 times each one's mean length. The cell counts as its phase while it keeps most of the ideal framework's bonds, gains few others, and keeps roughly its shape, so it may be tilted, distorted, or rebuilt around a dopant.", "known_errors": ["Against measurements, where the first method is judged by marks that were set beforehand. In these checks alone, a cell with any polar distortion counts as having a 1/ε of 0, since none of the measured crystals is ferroelectric.", "1/ε of zirconates, hafnates, scandates and like perovskites at room temperature, in r²SCAN+rVV10, PBEsol and the LDA: 22 values are off by a mean 10%, 13% and 11%, or with signs −2.5%, −8% and −2.3% (mark 20%). That passes.", "1/ε between undoped oxides or their axes, in r²SCAN+rVV10, PBEsol and the LDA: 20 changes are off by 23%, 24% and 26% of their mean size (mark 50%); the sign is right in 20, 20 and 20 of 20 (mark 80%). That passes. Scored again afterwards, with each polar cell's own permittivity: 20 changes are off by 24%, 26% and 26% of their mean size; the sign is right in 20, 19 and 20 of 20.", "The permittivity in a field has no check against measurements for such oxides.", "Undoped oxides' soft modes at room temperature, in r²SCAN+rVV10, PBEsol and the LDA: 11 values are off by a mean 17%, 27% and 15%, or with signs −14%, −27% and −9% (mark 15%). That misses.", "Undoped oxides' lattice constants at room temperature, in r²SCAN+rVV10, PBEsol and the LDA: 12 values are off by a mean 0.2%, 0.3% and 1.2%, or with signs −0.2%, −0.3% and −1.2% (mark 0.5%). That passes.", "Undoped oxides' optical permittivity, which for the first method is PBEsol's on its structure, in r²SCAN+rVV10, PBEsol and the LDA: 7 values are off by a mean 15%, 16% and 15%, or with signs 15%, 16% and 15% (mark 10%). That misses.", "Undoped oxides' gaps, mostly optical ones, in HSE06, the dielectric-dependent hybrid, r²SCAN+rVV10, PBEsol and the LDA: 18 values are off by a mean 8%, 6%, 29%, 42% and 40%, or with signs −2.6%, 3.0%, −29%, −42% and −40% (mark 10%); 11 changes are off by 38%, 20%, 38%, 48% and 43% of their mean size (mark 50%); the sign is right in 10, 11, 10, 9 and 10 of 11 (mark 80%). That passes.", "A ferroelectric cell's permittivity is that of one frozen domain. So a dopant or strain that makes it more polar can lower it here, and yet raise it at room temperature, by bringing the Curie point nearer. No such permittivity has a check against measurements.", "A finer k-mesh moved a soft mode's force constant by up to 0.1 eV/Å² in rutile, anatase and SrTiO₃, which is about 3% of a permittivity of 100, and 30% of one of 1,000. Equivalent axes can differ by as much. Four cases were repeated whole on finer meshes, which moved their gaps by under 1%.", "In the first 63 repeats in Quantum ESPRESSO, with other potentials, PBEsol's 1/ε differed by a median 3%. Soft crystals differed more: KTaO₃'s permittivity was about 330 here and 2,500 there, and BaO's 109 and 75.", "The learned potential slightly favours polar forms. Of the first 135 cells that were searched again from another seed, two ended lower, by 1 and 4 meV per formula unit. "], "static_permittivity_along_a_b_c": {"r²SCAN+rVV10": [13.9, 13.9, 15.9], "PBEsol": [15.0, 15.0, 18.6], "LDA": [14.1, 14.1, 17.5]}, "mean_static_permittivity": {"r²SCAN+rVV10": 14.6, "PBEsol": 16.2, "LDA": 15.2}, "optical_permittivity_along_a_b_c": {"PBEsol on the r²SCAN+rVV10 structure": [4.23, 4.23, 4.17], "PBEsol": [4.27, 4.27, 4.2], "LDA": [4.2, 4.2, 4.13]}, "along c (the most polarisable axis in PBEsol)": {"static_permittivity's_numerical_range": {"r²SCAN+rVV10": [15.5, 16.4], "PBEsol": [17.9, 19.4], "LDA": [17.0, 18.2]}, "permittivity_between_fields_of_±1_MV_per_cm": {"r²SCAN+rVV10": 15.9, "PBEsol": 18.5, "LDA": 17.5}, "polarisation_gained_in_each_field_uC_per_cm2": {"r²SCAN+rVV10": [1.32, 1.32], "PBEsol": [1.55, 1.55], "LDA": [1.46, 1.46]}, "energy_stored_in_each_field_J_per_cm3": {"r²SCAN+rVV10": [0.66, 0.66], "PBEsol": [0.77, 0.77], "LDA": [0.73, 0.73]}}, "soft_mode_along_a_b_c_per_cm": {"r²SCAN+rVV10": [194, 194, 111], "PBEsol": [182, 182, 103], "LDA": [189, 189, 106]}, "its_share_of_the_ions'_permittivity": {"r²SCAN+rVV10": [0.12, 0.12, 0.15], "PBEsol": [0.13, 0.13, 0.22], "LDA": [0.14, 0.14, 0.2]}, "the_cell's_lowest_and_highest_optical_vibration_per_cm": {"PBEsol": [63, 686]}, "gap_eV": {"r²SCAN+rVV10": 3.36, "PBEsol": 2.64, "LDA": 2.9, "HSE06": 4.35, "dielectric-dependent hybrid": 4.95}, "dielectric-dependent_hybrid's_share_of_exact_exchange": 0.237, "space_group": {"r²SCAN+rVV10": "Cmc2_1, with a polar distortion", "PBEsol": "Cmc2_1, with a polar distortion", "LDA": "Cmc2_1, with a polar distortion"}, "a_b_c_A": {"r²SCAN+rVV10": [3.963, 3.963, 35.378], "PBEsol": [3.973, 3.973, 35.368], "LDA": [3.932, 3.932, 34.997]}, "angles_deg": {"r²SCAN+rVV10": [90.0, 90.0, 91.8], "PBEsol": [90.0, 90.0, 91.8], "LDA": [90.0, 90.0, 92.0]}, "volume_per_formula_unit_A3": {"r²SCAN+rVV10": 277.72, "PBEsol": 278.93, "LDA": 270.41}, "mean_polar_shift_of_Sn_along_a_b_c_A": {"r²SCAN+rVV10": [-0.012, 0.012, 0.0], "PBEsol": [-0.013, 0.013, 0.0], "LDA": [-0.013, 0.013, 0.0]}, "polarisation_of_the_ions'_shifts_by_formal_charges_uC_per_cm2": {"r²SCAN+rVV10": 6.4, "PBEsol": 6.8, "LDA": 7.0}, "mean_angle_at_the_anions_that_join_octahedra_deg": {"r²SCAN+rVV10": 146.4, "PBEsol": 145.4, "LDA": 145.0}, "what_explains_them_in_r²SCAN+rVV10": {"by_element": {"Ca": {"mean_bond_A": 2.402, "shortest_bond_A": 2.249, "coordination": 6.1, "largest_shift_A": 0.4, "mean_PBEsol_born_charge_along_a_b_c_e": [2.42, 2.42, 2.44]}, "Sn": {"mean_bond_A": 2.064, "shortest_bond_A": 2.043, "coordination": 6.0, "largest_shift_A": 0.15, "mean_PBEsol_born_charge_along_a_b_c_e": [4.23, 4.23, 3.97]}, "O": {"largest_shift_A": 0.7, "mean_PBEsol_born_charge_along_a_b_c_e": [-2.23, -2.23, -2.16]}}, "framework's_bonds": {"ideal": 48, "lost": 0, "new": 0}, "valence_edge": {"over_the_mean_potential_at_the_oxygen_cores_eV": 121.54, "elements'_shares": {"O": 0.93}}, "conduction_edge": {"over_the_mean_potential_at_the_oxygen_cores_eV": 124.9, "elements'_shares": {"O": 0.51, "Sn": 0.39, "Ca": 0.11}}}, "r²SCAN+rVV10_structure": {"cell_A": [[3.902, 3.902, 0.0], [4.023, -4.023, 0.0], [-1.951, -1.951, -17.689]], "fractional_positions": {"Ca": "0.2241 0.4428 0.4354; 0.1246 0.5558 0.2214; 0.9865 0.4478 0.0000; 0.7113 0.9428 0.4354; 0.2759 0.9428 0.5646; 0.5968 0.0558 0.2214; 0.3754 0.0558 0.7786; 0.5135 0.9478 0.0000; 0.7887 0.4428 0.5646; 0.9032 0.5558 0.7786", "Sn": "0.3340 0.5003 0.6665; 0.4447 0.5017 0.8890; 0.1660 0.0003 0.3335; 0.8325 0.0003 0.6665; 0.0553 0.0017 0.1110; 0.9442 0.0017 0.8890; 0.6675 0.5003 0.3335; 0.5558 0.5017 0.1110", "O": "0.0419 0.3015 0.6914; 0.1495 0.8015 0.6914; 0.1300 0.3007 0.8650; 0.2350 0.8007 0.8650; 0.1872 0.5365 0.5552; 0.4939 0.4620 0.7779; 0.3505 0.3015 0.3086; 0.5187 0.2021 0.6430; 0.2650 0.3007 0.1350; 0.6537 0.2023 0.9132; 0.3128 0.0365 0.4448; 0.8680 0.0365 0.5552; 0.0061 0.9620 0.2221; 0.7840 0.9620 0.7779; 0.1046 0.0410 0.0000; 0.4581 0.8015 0.3086; 0.6243 0.7021 0.6430; 0.3700 0.8007 0.1350; 0.7594 0.7023 0.9132; 0.9813 0.7021 0.3570; 0.8757 0.2021 0.3570; 0.8463 0.7023 0.0868; 0.7406 0.2023 0.0868; 0.6320 0.5365 0.4448; 0.7160 0.4620 0.2221; 0.3954 0.5410 0.0000"}}, "run_times": ["a search with the learned potential PET-MAD, 3 runs (16 to 44 atoms): 34 to 207 s each on 16 vCPUs (AMD EPYC).", "PBEsol relaxation in VASP, 2 runs (44 atoms): 462 to 632 s each on 32 vCPUs (AMD EPYC, Intel Xeon).", "PBEsol forces on displaced atoms in VASP, 12 runs (44 atoms): 885 to 2,256 s each on 32 vCPUs (AMD EPYC, Intel Xeon).", "r²SCAN+rVV10 relaxation in VASP, 2 runs (44 atoms): 1,815 to 2,328 s each on 32 vCPUs (AMD EPYC).", "PBEsol permittivity and Born charges by perturbation theory in VASP, 2 runs (44 atoms): 4,030 to 4,895 s each on 32 vCPUs (AMD EPYC).", "r²SCAN+rVV10 forces on displaced atoms in VASP, 10 runs (44 atoms): 936 to 1,520 s each on 32 vCPUs (AMD EPYC, Intel Xeon).", "r²SCAN+rVV10 relaxation under constant forces in VASP (44 atoms): 1,922 s on 32 vCPUs (AMD EPYC).", "r²SCAN+rVV10 levels on a fine mesh in VASP (44 atoms): 427 s on 32 vCPUs (Intel Xeon).", "PBEsol relaxation under constant forces in VASP (44 atoms): 785 s on 32 vCPUs (AMD EPYC).", "PBEsol levels on a fine mesh in VASP, 2 runs (44 atoms): 559 to 561 s each on 32 vCPUs (AMD EPYC).", "LDA relaxation in VASP (44 atoms): 936 s on 32 vCPUs (AMD EPYC).", "LDA forces on displaced atoms in VASP, 4 runs (44 atoms): 868 to 1,506 s each on 32 vCPUs (AMD EPYC).", "LDA permittivity and Born charges by perturbation theory in VASP (44 atoms): 4,434 s on 32 vCPUs (AMD EPYC).", "LDA relaxation under constant forces in VASP (44 atoms): 464 s on 32 vCPUs (Intel Xeon).", "LDA levels on a fine mesh in VASP (44 atoms): 399 s on 32 vCPUs (AMD EPYC).", "HSE06 single point in VASP, 3 runs (16 to 44 atoms): 238 to 2,331 s each on 32 vCPUs (AMD EPYC, Intel Xeon).", "dielectric-dependent hybrid single point in VASP (44 atoms): 2,434 s on 32 vCPUs (AMD EPYC).", "PBEsol relaxation in VASP, 4 runs (16 to 20 atoms): 96 to 178 s each on 16 vCPUs (AMD EPYC, Intel Xeon).", "PBEsol forces on displaced atoms in VASP, 3 runs (16 to 20 atoms): 248 to 704 s each on 16 vCPUs (AMD EPYC, Intel Xeon).", "r²SCAN+rVV10 relaxation in VASP, 2 runs (16 to 20 atoms): 691 to 951 s each on 16 vCPUs (AMD EPYC).", "PBEsol permittivity and Born charges by perturbation theory in VASP, 2 runs (16 to 20 atoms): 528 to 832 s each on 16 vCPUs (AMD EPYC).", "r²SCAN+rVV10 forces on displaced atoms in VASP, 3 runs (16 to 20 atoms): 694 to 915 s each on 16 vCPUs (AMD EPYC).", "LDA relaxation in VASP, 2 runs (16 to 20 atoms): 183 to 184 s each on 16 vCPUs (AMD EPYC, Intel Xeon).", "LDA forces on displaced atoms in VASP, 2 runs (16 to 20 atoms): 131 to 528 s each on 16 vCPUs (AMD EPYC).", "PBEsol levels on a fine mesh in VASP, 2 runs (16 to 20 atoms): 136 to 185 s each on 16 vCPUs (AMD EPYC, Intel Xeon)."]}